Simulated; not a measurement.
{"formula": "Nb2Co2AlBi", "space_group": "I-42d", "property": "phonon spectrum", "method": {"name": "harmonic phonons by finite displacements in r²SCAN", "program": "The DFT code for the forces and phonopy 4.13 for the interpolation, with our own scripts for the force constants and sums", "known_error": "In our tests of r²SCAN on insulators without moments, the highest optical frequency at Γ, without any longitudinal shift, was typically 1.3% from the measured one (91 crystals) and the entropy at 298 K 1.2% (62), with nine in ten within about 6 and 4%, but one soft polar mode was 30% too low."}, "notes": ["The force constants are from frozen waves at 4 distinct wavevectors, on a superlattice that is at least 11 Å across.", "The LO–TO splitting is from Born charges and ε∞ found by perturbation theory with r²SCAN.", "The sums over the modes are given whether or not the crystal survives to each temperature, and leave out anharmonicity and thermal expansion.", "An instability between the calculated wavevectors could be missed, as could a weak one to a uniform strain.", "The Debye temperature is that of a Debye spectrum with the same mean frequency, and can lie far from the usual one, which rests on the sound waves.", "The dispersion's lines are in the reciprocal axes of the conventional cell, and run from Γ up to the wave that doubles the primitive cell. A point with * is interpolated, which is least sure for the lowest branches, and can make a real mode imaginary. At ζ = 0 the longitudinal modes have their shift for that direction.", "Wavevectors q are in the reciprocal axes of the conventional cell.", "The vibrations are calculated without spin–orbit coupling, which can shift them with such heavy atoms.", "The remaining notes are on the crystal's structure and ground state.", "r²SCAN puts the magnetic metals Cr, Fe and Co too low in energy beside many of their compounds, so one that has been made can seem unstable, most of all where that element is among its competing phases.", "In an intermetallic compound, boride, carbide or silicide of a transition metal, the gap in r²SCAN can be too wide as well as too narrow."], "structure": {"cell": {"a": 5.896, "c": 11.782}, "sites": [["Nb", "8c", 0, 0, 0.2409], ["Co", "8d", 0.2343, 0.25, 0.125], ["Al", "4a", 0, 0, 0], ["Bi", "4b", 0, 0, 0.5]], "relaxed_in": "r²SCAN", "starting_structure": "a calculated one from the Open Quantum Materials Database"}, "values": {"has_imaginary_modes": false, "highest_frequency_cm-1": 358, "optical_frequencies_at_gamma_cm-1": [85, 85, 90, 106, 106, 142, 142, 143, 185, 187, 196, 196, 198, 208, 208, 228, 228, 235, 235, 237, 244, 244, 255, 255, 260, 273, 285, 313, 313, 324, 324, 343, 357], "frequencies_at_zone_boundary_cm-1": {"q = (0, 0, 1)": [66, 66, 68, 68, 98, 98, 117, 117, 121, 121, 154, 154, 182, 182, 201, 201, 215, 215, 220, 220, 223, 223, 247, 247, 249, 249, 279, 279, 298, 298, 309, 309, 324, 324, 356, 356], "q = (1/2, 0, 1/2)": [74, 80, 84, 92, 105, 118, 128, 128, 134, 153, 161, 162, 178, 181, 194, 202, 212, 213, 220, 221, 226, 234, 240, 242, 248, 250, 266, 275, 279, 280, 307, 318, 320, 338, 346, 355], "q = (1/2, 1/2, 0)": [89, 89, 116, 116, 118, 118, 148, 148, 158, 158, 171, 171, 177, 177, 184, 184, 210, 210, 214, 214, 229, 229, 245, 245, 248, 248, 275, 275, 277, 277, 310, 310, 312, 312, 352, 352]}, "dispersion_cm-1": {"(ζ, 0, 0)": {"ζ = 0": [0, 0, 0, 85, 85, 90, 106, 106, 142, 143, 143, 185, 187, 196, 198, 198, 208, 209, 228, 228, 235, 235, 237, 244, 247, 255, 260, 273, 285, 286, 313, 315, 324, 343, 344, 357], "ζ = 1/2*": [69, 72, 83, 93, 106, 119, 123, 133, 147, 151, 159, 163, 179, 182, 192, 202, 207, 213, 214, 230, 230, 232, 235, 243, 249, 249, 270, 273, 277, 280, 306, 317, 321, 339, 346, 355], "ζ = 1": [66, 66, 68, 68, 98, 98, 117, 117, 121, 121, 154, 154, 182, 182, 201, 201, 215, 215, 220, 220, 223, 223, 247, 247, 249, 249, 279, 279, 298, 298, 309, 309, 324, 324, 356, 356]}, "(ζ, ζ, 0)": {"ζ = 0": [0, 0, 0, 85, 85, 90, 106, 106, 142, 143, 143, 185, 187, 196, 198, 198, 208, 209, 228, 228, 235, 235, 237, 244, 247, 255, 260, 273, 285, 286, 313, 315, 324, 343, 344, 357], "ζ = 1/4*": [56, 66, 91, 100, 103, 106, 123, 127, 143, 154, 157, 168, 183, 186, 198, 203, 207, 209, 215, 229, 231, 232, 238, 244, 249, 250, 266, 273, 276, 286, 310, 311, 322, 332, 347, 356], "ζ = 1/2": [89, 89, 116, 116, 118, 118, 148, 148, 158, 158, 171, 171, 177, 177, 184, 184, 210, 210, 214, 214, 229, 229, 245, 245, 248, 248, 275, 275, 277, 277, 310, 310, 312, 312, 352, 352]}, "(0, 0, ζ)": {"ζ = 0": [0, 0, 0, 85, 85, 90, 106, 106, 142, 142, 144, 185, 187, 196, 196, 198, 208, 208, 228, 228, 235, 237, 244, 244, 250, 255, 255, 260, 285, 308, 313, 313, 324, 324, 349, 357], "ζ = 1/2*": [39, 39, 78, 80, 80, 98, 109, 109, 126, 134, 134, 167, 192, 198, 198, 199, 215, 215, 220, 226, 226, 226, 244, 244, 253, 253, 264, 274, 288, 306, 311, 311, 324, 324, 351, 358], "ζ = 1": [66, 66, 68, 68, 98, 98, 117, 117, 121, 121, 154, 154, 182, 182, 201, 201, 215, 215, 220, 220, 223, 223, 247, 247, 249, 249, 279, 279, 298, 298, 309, 309, 324, 324, 356, 356]}}, "density_of_states": {"bin_width_cm-1": 20, "percent_of_modes": [0, 0, 1, 3, 8, 7, 5, 6, 5, 7, 11, 9, 10, 8, 3, 7, 4, 6]}, "mean_frequency_cm-1": 210, "mean_frequency_by_element_cm-1": {"Nb": 187, "Co": 230, "Al": 303, "Bi": 123}, "debye_temperature_of_the_mean_frequency_K": 403, "widest_gap_cm-1": 0, "zero_point_energy_meV_per_atom": 39.0, "vibrational_free_energy_meV_per_atom": {"50 K": 39, "100 K": 36, "200 K": 22, "298 K": -2, "600 K": -118, "1000 K": -331}, "vibrational_entropy_J_per_K_mol_atoms": {"50 K": 1.9, "100 K": 7.6, "200 K": 19.4, "298 K": 28.0, "600 K": 44.6, "1000 K": 57.1}, "isochoric_heat_capacity_J_per_K_mol_atoms": {"50 K": 4.5, "100 K": 12.8, "200 K": 20.4, "298 K": 22.7, "600 K": 24.4, "1000 K": 24.7}, "isochoric_specific_heat_at_298_K_J_per_g_K": 0.252, "mean_on_site_force_constant_N_per_m": {"Nb": 212, "Co": 194, "Al": 152, "Bi": 221}, "rms_displacement_along_one_axis_at_298_K_Å": {"Nb": 0.061, "Co": 0.062, "Al": 0.07, "Bi": 0.061}, "rms_displacement_along_one_axis_at_0_K_Å": {"Nb": 0.033, "Co": 0.037, "Al": 0.048, "Bi": 0.028}, "rms_displacement_by_axis_at_298_K_Å": {"Nb": {"c": 0.06, "perpendicular to c": 0.061}, "Co": {"c": 0.063, "perpendicular to c": 0.062}, "Al": {"c": 0.067, "perpendicular to c": 0.072}, "Bi": {"c": 0.064, "perpendicular to c": 0.06}}}, "ground_state": {"method": "r²SCAN", "program": "dft", "energy_above_hull_meV_per_atom": 144, "magnetic_order": "none"}, "notes_on_the_results": {"notes": ["The optical frequencies at Γ are without the shift of the longitudinal modes, which takes none above the highest.", "The zone's boundary is listed only where a wave doubles the cell. The softest mode there has 65% of its kinetic energy on Bi, 23% on Nb and 12% on Co, and moves the atoms mostly perpendicular to c. Bi moves furthest.", "The spectrum has no gap wider than 6 cm⁻¹."]}, "run_times": {"this_property": ["r²SCAN single point, 13 runs (12 atoms, 128 k-points): 27 to 97 s each on 4 vCPUs (Intel Xeon), summing to 17 min.", "r²SCAN single point, 33 runs (24 atoms, 64 k-points): 16 to 77 s each on 16 vCPUs, summing to 24 min.", "r²SCAN DFPT permittivity and Born charges with their ground state (12 atoms, 147 k-points, further k-points of its own for the field's response): 80 s on 16 vCPUs (Intel Xeon).", "phonopy, phonon spectrum and thermal properties from given force constants (12 atoms): 4 s on 4 vCPUs (AMD EPYC).", "phonopy, phonon density of states from given force constants (12 atoms): 3 s on 4 vCPUs (AMD EPYC).", "phonopy, phonon dispersion from given force constants (12 atoms): 2 s on 4 vCPUs (AMD EPYC).", "Together these used 8.0 vCPU-hours."]}}